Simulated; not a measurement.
{"formula": "ErRu2P2", "space_group": "I4/mmm", "property": "electric field gradients and quadrupole couplings", "method": {"name": "r²SCAN", "program": "our DFT code", "known_error": "In our tests on 74 crystals, 83 quadrupole couplings of various elements lay typically 10% from the measured ones, and within 25% four times in five, though small ones can be far off."}, "notes": ["The gradients are for atoms at rest. Vzz is the tensor's principal value of largest size. A coupling is the size of eQVzz/h, for the isotope's tabulated quadrupole moment Q (Stone, IAEA, INDC(NDS)-0833, 2021).", "In our tests on five metals of lanthanides with 4f in the core, each relaxed in both codes, our DFT code's and VASP's gradients at atoms other than the lanthanide and Pt differed by up to a quarter, and small ones and their asymmetries by more.", "Any hyperfine field from the 4f moments of Er is left out.", "The remaining notes are on the crystal's structure and ground state.", "Er is calculated as trivalent, with its 4f electrons held in the core, so their moment and levels are left out. Its PAW file is pslibrary's, regenerated with an added f projector that was set by agreement with VASP."], "caution": "Some of these results are doubtful; see the notes after them.", "values": {"sites": {"Er": {"Vzz_1e21_V_per_m2": null}, "Ru": {"Vzz_1e21_V_per_m2": 0.09, "asymmetry": 0.0, "Vzz_axis": "along c", "isotope": "101Ru", "quadrupole_coupling_size_MHz": 1.0, "highest_NQR_line_MHz": 0.301}, "P": {"Vzz_1e21_V_per_m2": 3.59, "asymmetry": 0.0}}}, "structure": {"cell": {"a": 4.023, "c": 9.444}, "sites": [["Er", "2a", 0, 0, 0], ["Ru", "4d", 0, 0.5, 0.25], ["P", "4e", 0, 0, 0.3757]], "relaxed_in": "r²SCAN", "starting_structure": "a calculated one from the Materials Project"}, "ground_state": {"method": "r²SCAN", "program": "our DFT code", "energy_above_hull_meV_per_atom": 0, "magnetic_order_without_4f_moments": "none"}, "notes_on_the_results": {"notes": ["In 10²¹ V/m², Vzz comes out as −9.41 (asymmetry 0.00) at Er. That isn't given as a value, since the 4f electrons are frozen as a round shell, which leaves out their own gradient.", "At Ru, a coarser mesh of k-points changes the gradient by 12%.", "By Löwdin's projections, Ru's d orbitals hold 7.55 electrons, and dxy + dx²−y² − (dxz + dyz)/2 − dz² is −0.17, with z along the axis of Vzz. These counts move charge from anions to cations, so they compare only between sites with like neighbours, and to about 0.03 electron. A positive imbalance makes Vzz more positive, but uneven p orbitals, which aren't counted, often outweigh it.", "At P, a coarser mesh of k-points may change the gradient by up to a quarter, or by 0.04 × 10²¹ V/m² where it is small."]}, "run_times": {"this_property": ["Our DFT code, r²SCAN single point with electric field gradients, 2 runs (5 atoms): 10 s (3,087 k-points) and 13 s (4,800 k-points) on 4 vCPUs (AMD EPYC).", "Our DFT code, r²SCAN single point (5 atoms, 1,152 k-points): 8 s on 4 vCPUs (AMD EPYC).", "Together these used 2.1 vCPU-minutes."]}}